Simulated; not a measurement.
{"material": "amorphous Ga₂Hf₂O₇ on GaAs", "family": "amorphous insulators on silicon, germanium and other cubic channels", "design": {"channel": "GaAs", "host": "Ga", "guest": "Hf", "share": 0.5, "nitrogen": 0}, "what": "one periodic stack of amorphous Ga₂Hf₂O₇ and GaAs(001), with two interfaces", "formula": "Ga74Hf26As40O103", "method": "A stack is periodic, with two abrupt interfaces on GaAs(001), and has no native oxide, interlayer, hydrogen or fixed charge. Both of the channel's faces end in Ga. The insulator has just enough extra anions to take the electrons of the faces' cut bonds. The insulator was melted and quenched between the faces by the learned potential PET-MAD, with every mass set to 25 u, under restraints that keep the channel whole, its back bonds free of anions, the anions apart and the film unpolarised. Then r²SCAN relaxed it for up to about eight steps at one k-point, with the channel's inner planes held, and lined up the two sides by the potentials at their atoms. The insulator's edges are medians over 6 cells of the glass alone, which PET-MAD quenched and r²SCAN relaxed. They are from PBE0 with 1/ε∞ of exact exchange, in one snapshot of PET-MAD's zero-point and 300 K vibrations. The channel's edges are HSE06's at r²SCAN's lattice, with the valence edge raised as spin–orbit coupling raises r²SCAN's. The code is our DFT code, but for the channel's lattice and spin–orbit shift and the glass's ε∞, which are VASP's.", "check_against_measurements": {"summary": "This method failed its check, against internal photoemission from one group on 12 channels and photoemission from seven groups on silicon. Between channels, a change in the insulator's conduction edge over the channel's valence edge was 0.68 eV off (root mean square), where 0.5 was allowed and predicting no change gives 0.70. A change of insulator was 0.69 eV off for electrons, against 0.64, and 0.87 for holes, against 0.92. Without silica, both were about twice as far off as predicting no change. Against internal photoemission, the conduction edges of insulators other than silica lay 0.5 eV too low on silicon, on average, and 0.5 eV too high on germanium. Barriers for holes were 0.7 eV too high on average, and Al₂O₃'s and HfO₂'s on silicon 0.9 to 2.3 eV too high. Nine of the alloy channels weren't compared, SiGe among them. The channel's gap, which the barrier for electrons subtracts, is unchecked, as are the density, the permittivity and the bonds.", "properties": {}}, "caveats": ["The potential feels no long-range field, and it sets where the ions near the interface end up, and so the interface's dipole. Melting eight pairs again in r²SCAN moved their mean barriers by up to 0.7 eV, and the standard errors leave that out.", "A stack has a gap if r²SCAN gives it over 0.3 eV at its one k-point. The others are averaged in, and the mean is unsound if they are the majority.", "By our own rule, a cell is partly crystallised if its cations' strongest Bragg peak is over half a perfect crystal's. Glassy ones have 0.15 to 0.4 of it, and some lie between.", "The hybrid's gaps of these glasses can miss those of real films by about 2 eV either way. Silica's is 9.9 eV against a measured 8.9 (Afanas'ev and Stesmans, 2000)."], "this_stack": {"electron_barrier_ev": 1.677, "hole_barrier_ev": 2.688, "r2scan_gap_at_one_k_point_ev": 1.803}, "mean_of_all_stacks": {"electron_barrier_ev": 1.384, "hole_barrier_ev": 2.981, "percent_with_a_gap": 100.0}, "partly_crystallised": false, "strongest_bragg_peak_of_the_cations": 0.175, "mean_atom_of_the_channel_faces": {"bonds_to_insulator_anions": 2.0, "bonds_to_insulator_cations": 0.125, "bonds_along_the_face": 0.0, "share_with_under_four_bonds": 0.0}, "largest_force_left_ev_angstrom": 0.03, "quench_ps": 14.7, "structure_from_learned_potential": {"lattice_angstrom": [[11.336, 0.0, 0.0], [0.0, 11.336, 0.0], [0.0, 0.0, 31.857]], "sites_fractional": [["Ga", 0.0287, 0.0174, 0.439], ["Ga", 0.2533, 0.2342, 0.4457], ["Ga", 0.9987, 0.5028, 0.4329], ["Ga", 0.2254, 0.7156, 0.4474], ["Ga", 0.537, 0.9968, 0.4509], ["Ga", 0.7224, 0.2267, 0.4406], ["Ga", 0.5351, 0.5219, 0.4532], ["Ga", 0.7389, 0.7338, 0.4419], ["As", 0.1332, 0.3674, 0.3999], ["As", 0.3884, 0.1138, 0.4046], ["As", 0.1334, 0.8668, 0.4001], ["As", 0.3797, 0.617, 0.4059], ["As", 0.6207, 0.3787, 0.4015], ["As", 0.874, 0.1216, 0.4007], ["As", 0.6318, 0.8741, 0.3984], ["As", 0.8698, 0.6274, 0.3949], ["Ga", 0.9996, 0.2481, 0.356], ["Ga", 0.2559, 0.0002, 0.357], ["Ga", 0.0023, 0.7541, 0.3545], ["Ga", 0.2545, 0.5006, 0.357], ["Ga", 0.4968, 0.2487, 0.3572], ["Ga", 0.7525, 1.0, 0.3546], ["Ga", 0.4963, 0.7482, 0.3577], ["Ga", 0.7452, 0.4955, 0.3542], ["As", 0.125, 0.125, 0.3114], ["As", 0.375, 0.375, 0.3114], ["As", 0.125, 0.625, 0.3114], ["As", 0.375, 0.875, 0.3114], ["As", 0.625, 0.125, 0.3114], ["As", 0.875, 0.375, 0.3114], ["As", 0.625, 0.625, 0.3114], ["As", 0.875, 0.875, 0.3114], ["Ga", 0.0, 0.0, 0.2669], ["Ga", 0.25, 0.25, 0.2669], ["Ga", 0.0, 0.5, 0.2669], ["Ga", 0.25, 0.75, 0.2669], ["Ga", 0.5, 0.0, 0.2669], ["Ga", 0.75, 0.25, 0.2669], ["Ga", 0.5, 0.5, 0.2669], ["Ga", 0.75, 0.75, 0.2669], ["As", 0.125, 0.375, 0.2224], ["As", 0.375, 0.125, 0.2224], ["As", 0.125, 0.875, 0.2224], ["As", 0.375, 0.625, 0.2224], ["As", 0.625, 0.375, 0.2224], ["As", 0.875, 0.125, 0.2224], ["As", 0.625, 0.875, 0.2224], ["As", 0.875, 0.625, 0.2224], ["Ga", 0.0, 0.25, 0.1779], ["Ga", 0.25, 0.0, 0.1779], ["Ga", 0.0, 0.75, 0.1779], ["Ga", 0.25, 0.5, 0.1779], ["Ga", 0.5, 0.25, 0.1779], ["Ga", 0.75, 0.0, 0.1779], ["Ga", 0.5, 0.75, 0.1779], ["Ga", 0.75, 0.5, 0.1779], ["As", 0.125, 0.125, 0.1334], ["As", 0.375, 0.375, 0.1334], ["As", 0.125, 0.625, 0.1334], ["As", 0.375, 0.875, 0.1334], ["As", 0.625, 0.125, 0.1334], ["As", 0.875, 0.375, 0.1334], ["As", 0.625, 0.625, 0.1334], ["As", 0.875, 0.875, 0.1334], ["Ga", 0.9973, 0.0068, 0.086], ["Ga", 0.2519, 0.2466, 0.0885], ["Ga", 0.9931, 0.507, 0.0894], ["Ga", 0.2507, 0.7515, 0.0896], ["Ga", 0.5004, 0.0023, 0.0869], ["Ga", 0.7512, 0.2557, 0.086], ["Ga", 0.5025, 0.4982, 0.0885], ["Ga", 0.7521, 0.7556, 0.0875], ["As", 0.125, 0.3829, 0.0503], ["As", 0.3704, 0.1207, 0.0401], ["As", 0.1318, 0.8774, 0.0429], ["As", 0.3836, 0.6316, 0.0463], ["As", 0.6295, 0.3887, 0.039], ["As", 0.8844, 0.1444, 0.0391], ["As", 0.6416, 0.8915, 0.0425], ["As", 0.8771, 0.6359, 0.0404], ["Ga", 0.0164, 0.2837, 0.9961], ["Ga", 0.2842, 0.9551, 0.995], ["Ga", 0.0207, 0.7487, 0.9963], ["Ga", 0.2318, 0.5224, 0.0096], ["Ga", 0.5109, 0.2418, 0.0012], ["Ga", 0.7373, 0.0498, 0.9945], ["Ga", 0.5193, 0.7538, 0.0043], ["Ga", 0.7369, 0.5419, 0.9923], ["Ga", 0.5656, 0.5133, 0.7726], ["O", 0.5111, 0.4364, 0.5036], ["Hf", 0.484, 0.0708, 0.6024], ["O", 0.6376, 0.9372, 0.5649], ["O", 0.6856, 0.9, 0.7502], ["Ga", 0.8368, 0.8881, 0.9165], ["O", 0.2747, 0.4629, 0.9567], ["O", 0.6086, 0.2547, 0.6371], ["Ga", 0.3291, 0.6114, 0.7752], ["Hf", 0.9859, 0.0769, 0.602], ["O", 0.4969, 0.6927, 0.5478], ["Hf", 0.4134, 0.8744, 0.9123], ["O", 0.3055, 0.9899, 0.5035], ["Ga", 0.6414, 0.375, 0.8643], ["Hf", 0.7706, 0.7449, 0.736], ["O", 0.1905, 0.5096, 0.7718], ["O", 0.2961, 0.242, 0.503], ["O", 0.1164, 0.0611, 0.648], ["Ga", 0.1168, 0.2002, 0.9115], ["O", 0.6231, 0.1218, 0.4715], ["O", 0.9534, 0.2536, 0.6245], ["O", 0.1338, 0.21, 0.9675], ["O", 0.3265, 0.8935, 0.6664], ["O", 0.7368, 0.745, 0.5896], ["O", 0.1049, 0.6066, 0.4606], ["Ga", 0.4003, 0.4077, 0.7201], ["Hf", 0.4287, 0.6111, 0.8693], ["O", 0.627, 0.0386, 0.8141], ["O", 0.7116, 0.5495, 0.542], ["Hf", 0.2284, 0.1919, 0.6732], ["O", 0.1294, 0.6328, 0.9786], ["O", 0.1444, 0.4384, 0.5378], ["O", 0.3377, 0.8768, 0.8569], ["O", 0.8005, 0.221, 0.6827], ["Hf", 0.378, 0.8481, 0.5277], ["O", 0.4143, 0.8572, 0.9784], ["O", 0.9777, 0.2785, 0.8938], ["O", 0.1609, 0.5256, 0.6166], ["Ga", 0.9039, 0.3569, 0.6861], ["O", 0.2634, 0.0775, 0.7216], ["Ga", 0.9052, 0.9023, 0.5179], ["O", 0.6007, 0.0037, 0.6441], ["O", 0.5793, 0.1061, 0.7253], ["O", 0.0133, 0.4074, 0.8088], ["O", 0.0403, 0.4557, 0.6906], ["O", 0.4616, 0.2784, 0.9462], ["O", 0.358, 0.4451, 0.8726], ["Ga", 0.2977, 0.4368, 0.6157], ["Hf", 0.8576, 0.1448, 0.8856], ["Hf", 0.578, 0.9355, 0.7035], ["O", 0.6692, 0.403, 0.8014], ["Hf", 0.7119, 0.1496, 0.5334], ["O", 0.5347, 0.7452, 0.8966], ["Ga", 0.2372, 0.1127, 0.778], ["O", 0.6253, 0.6496, 0.4705], ["Hf", 0.7476, 0.9143, 0.6191], ["O", 0.8077, 0.4016, 0.8638], ["Ga", 0.559, 0.4115, 0.6483], ["Ga", 0.0535, 0.7526, 0.7405], ["O", 0.1836, 0.9679, 0.7904], ["O", 0.6802, 0.6107, 0.7489], ["Hf", 0.8408, 0.346, 0.8034], ["O", 0.0792, 0.908, 0.7201], ["O", 0.4061, 0.4246, 0.572], ["O", 0.519, 0.1813, 0.5525], ["O", 0.608, 0.5244, 0.6116], ["Hf", 0.2058, 0.8231, 0.8246], ["O", 0.8071, 0.4351, 0.646], ["O", 0.8008, 0.0266, 0.9407], ["O", 0.7043, 0.2268, 0.8989], ["O", 0.3721, 0.1406, 0.6397], ["O", 0.8924, 0.99, 0.6535], ["Ga", 0.6686, 0.6493, 0.913], ["O", 0.8451, 0.9712, 0.8624], ["O", 0.0629, 0.8233, 0.8671], ["Hf", 0.3639, 0.2985, 0.8295], ["O", 0.5237, 0.882, 0.494], ["Ga", 0.6423, 0.2292, 0.697], ["O", 0.7863, 0.1002, 0.5944], ["O", 0.6221, 0.6576, 0.9727], ["O", 0.2676, 0.7397, 0.5016], ["O", 0.3852, 0.1326, 0.802], ["O", 0.2858, 0.7677, 0.769], ["O", 0.5124, 0.2693, 0.8622], ["O", 0.0625, 0.2114, 0.7095], ["Hf", 0.0753, 0.6134, 0.6626], ["O", 0.9093, 0.9107, 0.5789], ["O", 0.1336, 0.988, 0.574], ["O", 0.0594, 0.7148, 0.7961], ["O", 0.8377, 0.8072, 0.7963], ["O", 0.7872, 0.545, 0.9364], ["O", 0.2553, 0.2462, 0.8863], ["O", 0.1361, 0.7843, 0.6225], ["Hf", 0.6495, 0.7765, 0.5338], ["Hf", 0.0457, 0.5685, 0.5196], ["Hf", 0.0645, 0.3543, 0.585], ["O", 0.8396, 0.1773, 0.8225], ["Hf", 0.7857, 0.9881, 0.8006], ["O", 0.2583, 0.3297, 0.713], ["O", 0.9765, 0.8408, 0.9481], ["O", 0.4017, 0.4354, 0.6585], ["Ga", 0.5586, 0.166, 0.9149], ["O", 0.9403, 0.3964, 0.9658], ["O", 0.7539, 0.3078, 0.566], ["Hf", 0.0937, 0.5568, 0.8283], ["O", 0.1253, 0.1385, 0.4593], ["O", 0.6145, 0.139, 0.9757], ["Hf", 0.9262, 0.4546, 0.9074], ["O", 0.4308, 0.3789, 0.7803], ["O", 0.0346, 0.0636, 0.8986], ["O", 0.9269, 0.6941, 0.7121], ["O", 0.7917, 0.8029, 0.4933], ["O", 0.5878, 0.5229, 0.8844], ["Ga", 0.5365, 0.5308, 0.556], ["O", 0.9341, 0.6611, 0.6247], ["O", 0.3728, 0.9365, 0.5847], ["O", 0.7677, 0.2861, 0.4914], ["O", 0.2382, 0.9404, 0.9381], ["O", 0.9329, 0.597, 0.8532], ["O", 0.0423, 0.9572, 0.4938], ["Hf", 0.1659, 0.0798, 0.5193], ["O", 0.921, 0.4832, 0.4854], ["Ga", 0.4245, 0.308, 0.5297], ["O", 0.9032, 0.3562, 0.7445], ["O", 0.1011, 0.5109, 0.893], ["O", 0.7868, 0.7563, 0.8908], ["O", 0.9263, 0.4799, 0.5665], ["Ga", 0.5062, 0.0512, 0.7797], ["O", 0.3187, 0.6882, 0.914], ["Hf", 0.9815, 0.0498, 0.7043], ["O", 0.4432, 0.9293, 0.7444], ["Ga", 0.777, 0.2554, 0.6216], ["Ga", 0.9099, 0.7536, 0.8453], ["Ga", 0.2274, 0.9219, 0.621], ["O", 0.5714, 0.3741, 0.7076], ["O", 0.2039, 0.2996, 0.6192], ["O", 0.1706, 0.6994, 0.704], ["Ga", 0.2014, 0.5904, 0.928], ["O", 0.0545, 0.1961, 0.5548], ["O", 0.8783, 0.0441, 0.7516], ["Hf", 0.1005, 0.3643, 0.7502], ["Hf", 0.2675, 0.8926, 0.7236], ["Ga", 0.804, 0.4182, 0.5239], ["O", 0.4964, 0.0217, 0.9081], ["O", 0.2566, 0.6401, 0.8356], ["Ga", 0.0914, 0.9193, 0.9147], ["O", 0.432, 0.5621, 0.733], ["O", 0.8309, 0.0461, 0.5121], ["O", 0.7013, 0.8186, 0.6762], ["O", 0.4737, 0.6109, 0.809], ["Hf", 0.7899, 0.566, 0.6026], ["Ga", 0.0051, 0.7787, 0.5911], ["O", 0.192, 0.2594, 0.7932], ["O", 0.9989, 0.7307, 0.537], ["Ga", 0.336, 0.3507, 0.9215]]}, "structure_after_r2scan": {"lattice_angstrom": [[11.336, 0.0, 0.0], [0.0, 11.336, 0.0], [0.0, 0.0, 31.857]], "sites_fractional": [["Ga", 0.0209, 0.0106, 0.4394], ["Ga", 0.2448, 0.2275, 0.4471], ["Ga", 0.9928, 0.4973, 0.4341], ["Ga", 0.2187, 0.7093, 0.4489], ["Ga", 0.5287, 0.9889, 0.4523], ["Ga", 0.7152, 0.2198, 0.4414], ["Ga", 0.5287, 0.5146, 0.4544], ["Ga", 0.7325, 0.7291, 0.4429], ["As", 0.1294, 0.3642, 0.401], ["As", 0.3838, 0.1106, 0.4058], ["As", 0.13, 0.8627, 0.4012], ["As", 0.3758, 0.6146, 0.4071], ["As", 0.6181, 0.375, 0.402], ["As", 0.8692, 0.1186, 0.4013], ["As", 0.6283, 0.8709, 0.3993], ["As", 0.8669, 0.6252, 0.3962], ["Ga", 0.9971, 0.2457, 0.3563], ["Ga", 0.2529, 0.9975, 0.3575], ["Ga", 1.0, 0.7513, 0.3548], ["Ga", 0.2522, 0.4984, 0.3575], ["Ga", 0.4939, 0.2457, 0.3575], ["Ga", 0.7492, 0.9966, 0.3548], ["Ga", 0.4939, 0.7452, 0.3581], ["Ga", 0.7435, 0.4936, 0.3547], ["As", 0.125, 0.125, 0.3114], ["As", 0.375, 0.375, 0.3114], ["As", 0.125, 0.625, 0.3114], ["As", 0.375, 0.875, 0.3114], ["As", 0.625, 0.125, 0.3114], ["As", 0.875, 0.375, 0.3114], ["As", 0.625, 0.625, 0.3114], ["As", 0.875, 0.875, 0.3114], ["Ga", 0.0, 0.0, 0.2669], ["Ga", 0.25, 0.25, 0.2669], ["Ga", 0.0, 0.5, 0.2669], ["Ga", 0.25, 0.75, 0.2669], ["Ga", 0.5, 0.0, 0.2669], ["Ga", 0.75, 0.25, 0.2669], ["Ga", 0.5, 0.5, 0.2669], ["Ga", 0.75, 0.75, 0.2669], ["As", 0.125, 0.375, 0.2224], ["As", 0.375, 0.125, 0.2224], ["As", 0.125, 0.875, 0.2224], ["As", 0.375, 0.625, 0.2224], ["As", 0.625, 0.375, 0.2224], ["As", 0.875, 0.125, 0.2224], ["As", 0.625, 0.875, 0.2224], ["As", 0.875, 0.625, 0.2224], ["Ga", 0.0, 0.25, 0.1779], ["Ga", 0.25, 0.0, 0.1779], ["Ga", 0.0, 0.75, 0.1779], ["Ga", 0.25, 0.5, 0.1779], ["Ga", 0.5, 0.25, 0.1779], ["Ga", 0.75, 0.0, 0.1779], ["Ga", 0.5, 0.75, 0.1779], ["Ga", 0.75, 0.5, 0.1779], ["As", 0.125, 0.125, 0.1334], ["As", 0.375, 0.375, 0.1334], ["As", 0.125, 0.625, 0.1334], ["As", 0.375, 0.875, 0.1334], ["As", 0.625, 0.125, 0.1334], ["As", 0.875, 0.375, 0.1334], ["As", 0.625, 0.625, 0.1334], ["As", 0.875, 0.875, 0.1334], ["Ga", 0.9957, 0.007, 0.0863], ["Ga", 0.2511, 0.2463, 0.089], ["Ga", 0.9919, 0.5071, 0.0897], ["Ga", 0.2491, 0.7516, 0.0897], ["Ga", 0.4988, 0.0027, 0.0872], ["Ga", 0.75, 0.2555, 0.0859], ["Ga", 0.5013, 0.4984, 0.0887], ["Ga", 0.7507, 0.7558, 0.0878], ["As", 0.1217, 0.38, 0.0512], ["As", 0.3651, 0.118, 0.041], ["As", 0.126, 0.8753, 0.0438], ["As", 0.3783, 0.6285, 0.0467], ["As", 0.6258, 0.3873, 0.0393], ["As", 0.8809, 0.1418, 0.0392], ["As", 0.6374, 0.8896, 0.0431], ["As", 0.8721, 0.6327, 0.0411], ["Ga", 0.0108, 0.2832, 0.9969], ["Ga", 0.2773, 0.9527, 0.9963], ["Ga", 0.0139, 0.745, 0.9978], ["Ga", 0.2259, 0.5198, 0.0102], ["Ga", 0.5042, 0.2406, 0.0027], ["Ga", 0.7293, 0.0468, 0.9958], ["Ga", 0.5122, 0.7521, 0.0058], ["Ga", 0.7292, 0.541, 0.9933], ["Ga", 0.5485, 0.5006, 0.7732], ["O", 0.5001, 0.4287, 0.505], ["Hf", 0.4648, 0.0629, 0.6034], ["O", 0.62, 0.918, 0.5665], ["O", 0.6591, 0.8943, 0.753], ["Ga", 0.8285, 0.8832, 0.9174], ["O", 0.2661, 0.4593, 0.9575], ["O", 0.5971, 0.2445, 0.6405], ["Ga", 0.315, 0.6076, 0.7752], ["Hf", 0.9682, 0.0647, 0.6024], ["O", 0.4863, 0.6811, 0.5488], ["Hf", 0.4026, 0.8689, 0.9139], ["O", 0.2994, 0.98, 0.5056], ["Ga", 0.6274, 0.3692, 0.8661], ["Hf", 0.7449, 0.7405, 0.7376], ["O", 0.176, 0.5077, 0.7736], ["O", 0.2835, 0.234, 0.5052], ["O", 0.0888, 0.0643, 0.6499], ["Ga", 0.1044, 0.1947, 0.9127], ["O", 0.6135, 0.1166, 0.4724], ["O", 0.9345, 0.2398, 0.6224], ["O", 0.1273, 0.2078, 0.9685], ["O", 0.3078, 0.8921, 0.6688], ["O", 0.7268, 0.732, 0.5922], ["O", 0.1005, 0.5982, 0.4625], ["Ga", 0.3839, 0.3974, 0.7209], ["Hf", 0.4163, 0.6047, 0.8702], ["O", 0.6092, 0.0379, 0.8167], ["O", 0.6998, 0.5435, 0.5436], ["Hf", 0.2057, 0.1894, 0.6736], ["O", 0.1237, 0.6305, 0.9802], ["O", 0.1409, 0.4449, 0.5472], ["O", 0.3189, 0.8792, 0.8602], ["O", 0.7927, 0.2102, 0.6855], ["Hf", 0.3733, 0.8364, 0.529], ["O", 0.4063, 0.8554, 0.9803], ["O", 0.9631, 0.2728, 0.8969], ["O", 0.186, 0.5543, 0.6287], ["Ga", 0.8929, 0.3526, 0.6893], ["O", 0.2397, 0.0767, 0.7216], ["Ga", 0.8908, 0.9012, 0.5185], ["O", 0.5782, 0.9954, 0.6453], ["O", 0.5629, 0.1006, 0.7267], ["O", 0.9989, 0.4048, 0.8113], ["O", 0.025, 0.4592, 0.6933], ["O", 0.45, 0.2735, 0.9481], ["O", 0.344, 0.4401, 0.8736], ["Ga", 0.2843, 0.4345, 0.6174], ["Hf", 0.8446, 0.1381, 0.8874], ["Hf", 0.5537, 0.9305, 0.705], ["O", 0.6539, 0.3961, 0.804], ["Hf", 0.6969, 0.1479, 0.5342], ["O", 0.5229, 0.7399, 0.8969], ["Ga", 0.2213, 0.109, 0.7781], ["O", 0.6218, 0.6405, 0.4715], ["Hf", 0.7257, 0.905, 0.6205], ["O", 0.7934, 0.3987, 0.8661], ["Ga", 0.5476, 0.4011, 0.6508], ["Ga", 0.0205, 0.7649, 0.7439], ["O", 0.1723, 0.9613, 0.7902], ["O", 0.6602, 0.6026, 0.7506], ["Hf", 0.8262, 0.3416, 0.8062], ["O", 0.0502, 0.9176, 0.723], ["O", 0.3946, 0.4145, 0.5741], ["O", 0.5057, 0.1726, 0.5538], ["O", 0.5955, 0.5132, 0.6134], ["Hf", 0.1939, 0.8191, 0.8263], ["O", 0.7935, 0.4215, 0.648], ["O", 0.7902, 0.0211, 0.942], ["O", 0.6921, 0.2217, 0.9008], ["O", 0.3432, 0.1336, 0.6363], ["O", 0.8701, 0.9824, 0.6535], ["Ga", 0.657, 0.6453, 0.9139], ["O", 0.8323, 0.9656, 0.8634], ["O", 0.0504, 0.8197, 0.8691], ["Hf", 0.3489, 0.2915, 0.8309], ["O", 0.516, 0.8694, 0.4938], ["Ga", 0.6337, 0.2225, 0.7], ["O", 0.7622, 0.0918, 0.5951], ["O", 0.6155, 0.6573, 0.9741], ["O", 0.259, 0.7321, 0.5036], ["O", 0.3684, 0.1271, 0.8034], ["O", 0.2788, 0.7652, 0.7719], ["O", 0.497, 0.2636, 0.8644], ["O", 0.0369, 0.2181, 0.7092], ["Hf", 0.0696, 0.618, 0.6667], ["O", 0.8922, 0.9006, 0.5793], ["O", 0.1237, 0.9826, 0.5764], ["O", 0.0422, 0.7151, 0.7982], ["O", 0.8202, 0.804, 0.7972], ["O", 0.7772, 0.5421, 0.9376], ["O", 0.2428, 0.2406, 0.8875], ["O", 0.1086, 0.7885, 0.628], ["Hf", 0.6423, 0.7593, 0.5351], ["Hf", 0.0398, 0.5628, 0.5213], ["Hf", 0.0435, 0.3349, 0.5823], ["O", 0.8259, 0.1721, 0.8246], ["Hf", 0.7658, 0.9841, 0.8022], ["O", 0.2387, 0.3238, 0.7153], ["O", 0.9663, 0.8369, 0.9504], ["O", 0.3893, 0.4053, 0.6598], ["Ga", 0.5463, 0.1615, 0.9164], ["O", 0.9335, 0.3982, 0.9682], ["O", 0.7383, 0.3036, 0.5672], ["Hf", 0.0797, 0.555, 0.83], ["O", 0.1187, 0.1294, 0.46], ["O", 0.6071, 0.1372, 0.9779], ["Hf", 0.9148, 0.4505, 0.909], ["O", 0.4169, 0.3705, 0.781], ["O", 0.0222, 0.0577, 0.901], ["O", 0.9026, 0.6958, 0.7149], ["O", 0.7836, 0.7956, 0.4951], ["O", 0.5738, 0.5166, 0.8869], ["Ga", 0.5235, 0.5199, 0.5579], ["O", 0.9242, 0.6442, 0.627], ["O", 0.3604, 0.922, 0.5865], ["O", 0.7557, 0.2825, 0.4924], ["O", 0.2278, 0.9346, 0.9403], ["O", 0.9195, 0.594, 0.8553], ["O", 0.031, 0.9486, 0.4946], ["Hf", 0.1575, 0.0664, 0.5196], ["O", 0.9163, 0.4741, 0.4868], ["Ga", 0.4125, 0.3012, 0.531], ["O", 0.8847, 0.3566, 0.7472], ["O", 0.0888, 0.5068, 0.8945], ["O", 0.7748, 0.7523, 0.8922], ["O", 0.9135, 0.4679, 0.5672], ["Ga", 0.4893, 0.0444, 0.7816], ["O", 0.3098, 0.6832, 0.9157], ["Hf", 0.9505, 0.0568, 0.704], ["O", 0.4194, 0.9297, 0.7458], ["Ga", 0.7618, 0.2468, 0.6229], ["Ga", 0.8969, 0.7502, 0.8456], ["Ga", 0.2159, 0.9113, 0.6214], ["O", 0.563, 0.3684, 0.7105], ["O", 0.1759, 0.3084, 0.6221], ["O", 0.1485, 0.7156, 0.7101], ["Ga", 0.1909, 0.586, 0.9287], ["O", 0.0413, 0.1827, 0.5529], ["O", 0.8514, 0.0424, 0.7523], ["Hf", 0.0845, 0.3637, 0.7523], ["Hf", 0.241, 0.8863, 0.7257], ["Ga", 0.793, 0.4136, 0.5242], ["O", 0.4873, 0.0156, 0.9113], ["O", 0.2413, 0.6383, 0.8383], ["Ga", 0.0819, 0.914, 0.9165], ["O", 0.4132, 0.5529, 0.7327], ["O", 0.8193, 0.0447, 0.5142], ["O", 0.6789, 0.8133, 0.6784], ["O", 0.4571, 0.6004, 0.8096], ["Hf", 0.7786, 0.5535, 0.6044], ["Ga", 0.9844, 0.7683, 0.5938], ["O", 0.1755, 0.2547, 0.7949], ["O", 0.9917, 0.7189, 0.5402], ["Ga", 0.325, 0.345, 0.9226]]}, "definitions": "The barrier for holes is the channel's valence edge less the insulator's, and that for electrons is the insulator's conduction edge less the channel's. By our own rule, the glass's valence edge passes over one filled level for every 20 anions, which in oxides usually puts it 0.2 to 0.7 eV under the highest, and with nitrogen can put it further. Its conduction edge passes over up to as many empty levels that are spread over fewer than ten atoms.", "run_times": ["r²SCAN and HSE06 on the channel's crystal in our DFT code (8 atoms): 46 s on 16 vCPUs (Intel Xeon).", "melt, quench and vibrations of the glass with PET-MAD, 6 runs (110 atoms): 1,076 to 1,685 s each on 4 vCPUs (Intel Xeon).", "r²SCAN relaxation of the glass in our DFT code, 6 runs (110 atoms): 216 to 539 s each on 16 vCPUs (AMD EPYC).", "levels of the glass in our DFT code, once with HSE06 and twice with dielectric-dependent PBE0, 6 runs (110 atoms): 463 to 854 s each on 16 vCPUs (AMD EPYC, Intel Xeon).", "melt and quench of the insulator on the channel with PET-MAD, 10 runs (243 atoms): 553 to 1,423 s each on 16 vCPUs (AMD EPYC, Intel Xeon).", "r²SCAN relaxation of the stack in our DFT code, 10 runs (243 atoms): 373 to 686 s each on 16 vCPUs (AMD EPYC, Intel Xeon)."]}